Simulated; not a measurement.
{"formula": "YPd2Zn5", "space_group": "Immm", "property": "Bader charges", "method": {"name": "r²SCAN, with Bader's analysis of the density", "program": "our DFT code", "known_error": "In our tests on over 100 crystals, our DFT code's and VASP's mean charges of an element differed by 0.01 e in the median, and by about 0.3 e at most, in perchlorates, where our DFT code's match a calculation with all the electrons."}, "notes": ["A Bader charge is not an oxidation state: in a salt it's usually smaller, and in an alloy it also counts how the atoms share the space.", "Our own script averages the atoms' charges, and gives any maximum of the density on a bond between two like atoms of a non-metal or metalloid to those atoms.", "Electrons between the atoms, as in an electride, count as an atom's unless the density has a maximum there."], "structure": {"cell": {"a": 3.741, "b": 7.346, "c": 9.861}, "sites": [["Y", "2a", 0, 0, 0], ["Pd", "4j", 0.5, 0, 0.2427], ["Zn", "2d", 0.5, 0, 0.5], ["Zn", "8l", 0, 0.1892, 0.3617]], "relaxed_in": "r²SCAN", "starting_structure": "a calculated one from the Alexandria database"}, "values": {"mean_charges_e": {"Y": 1.75, "Pd": -1.03, "Zn": 0.06}, "mean_basin_volumes_Å3": {"Y": 16.4, "Pd": 21.2, "Zn": 15.3}}, "ground_state": {"method": "r²SCAN", "program": "our DFT code", "energy_above_hull_meV_per_atom": 93, "magnetic_order": "none"}, "run_times": {"this_property": ["Our DFT code, r²SCAN single point with Bader charges (8 atoms, 675 k-points): 31 s on 4 vCPUs (AMD EPYC)."]}}